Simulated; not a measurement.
{"formula": "NaBiO3", "space_group": "R-3", "property": "relaxed structure and ground state", "method": {"name": "SCAN", "program": "VASP 6.6.1", "in_general": "The crystal is relaxed with density functional theory in VASP, a plane-wave PAW code, using SCAN, a meta-GGA functional, with spin. DFT starts from a learned potential's guess (PET-MAD or PET-OMat) where that lies near the starting structure, and from the starting structure too where the guess goes far. A few collinear magnetic orders are tried wherever a moment survives, and the relaxation keeps the starting symmetry unless such an order lowers it. All this is at 0 K, for perfectly ordered crystals, without zero-point energy, spin–orbit coupling, a Hubbard U or long-range dispersion forces. VASP gives the energies, forces and stresses, and our own optimiser moves the atoms and the cell, with the stress corrected for the finite cutoff."}, "values": {"volume_Å3_per_atom": 14.18, "density_g_per_cm3": 6.56, "formation_energy_eV_per_atom": -1.186, "band_gap_eV": 1.63, "least_direct_gap_eV": 1.76, "magnetic_order": "none"}, "structure": {"cell": {"a": 5.58, "c": 15.776}, "sites": [["Na", "6c", 0, 0, 0.139], ["Bi", "6c", 0, 0, 0.344], ["O", "18f", 0.0181, 0.3866, 0.9248]], "relaxed_in": "SCAN", "starting_structure": "a measured one from the Crystallography Open Database", "before_relaxation": {"space_group": "R-3", "cell": {"a": 5.567, "c": 15.989}, "sites": [["Na", "6c", 0, 0, 0.1446], ["Bi", "6c", 0, 0, 0.3428], ["O", "18f", 0.0174, 0.3888, 0.9256]]}}, "measured": ["Measured at an unlisted temperature: a = 5.567 Å and c = 15.989 Å (Kumada et al., Materials Research Bulletin 35, 2397, 2000; COD 1526788). The relaxed volume is 0.9% smaller. In the measured cell, the relaxed fractional coordinates put every atom within 0.09 Å of its measured place."], "notes_on_the_results": {"notes": ["Relaxed NaBiO₃: space group R-3, 10 atoms in the primitive cell, 14.18 Å³ per atom, 6.56 g/cm³", "Neighbours: Na has 6 O (3 at 2.34 and 3 at 2.51 Å) [NaO₆ octahedron, angles 70 to 103°]. Bi has 6 O (3 at 2.09 and 3 at 2.15 Å) [BiO₆ octahedron, angles 81 to 98°]. O has 2 Bi at 2.09 and 2.15 Å and 2 Na at 2.34 and 2.51 Å. The shortest Na–Bi distance is 3.23 Å, Bi–Bi 3.24 Å and Na–Na 3.34 Å.", "Formation energy: −1.186 eV per atom, from bcc Na (space group Im-3m), rhombohedral Bi (space group R-3m) and O₂ molecules.", "Magnetism: no moments survive from a start with parallel spins.", "Band gap (SCAN): 1.63 eV, indirect, from a point near k = (0.53, −0.39, 0.33) to Γ. The least direct gap is 1.76 eV, at Γ. Here k is in the reciprocal axes of the conventional cell."]}, "run_times": {"this_calculation": ["VASP, SCAN single point, 2 runs (10 atoms): 3.0 min (50 k-points, spin-polarised, light settings) and 3.7 min (162 k-points) on 4 vCPUs (Intel Xeon).", "The learned potential PET-OMat, finite-difference Hessian to precondition DFT's relaxation (10 atoms): 8 s on 4 vCPUs (Intel Xeon).", "VASP, SCAN relaxation (10 atoms, 50 k-points, 3 steps): 2.2 min on 16 vCPUs (AMD EPYC).", "VASP, SCAN single point with band energies (10 atoms, 4×4×4 k-mesh, bands at 130 k-points): 3.8 min on 16 vCPUs (AMD EPYC).", "Together these used 2.1 vCPU-hours."]}}